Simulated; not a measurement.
{"formula": "K3Np2PuSe6", "space_group": "C2/m", "property": "refractive index and optical absorption", "method": {"name": "r²SCAN+rVV10 by independent particles, moved to HSE06's gap, without excitons, local fields, phonons or spin–orbit coupling", "program": "dft", "known_error": "We have no test on magnets, and in our tests on 54 other crystals with direct gaps over 1.2 eV, it missed the refractive index measured below the gap by 3% on average."}, "notes": ["Spin–orbit coupling, which is left out, splits a partly filled f shell, and may change the gap and this spectrum markedly.", "The onsets share the error of HSE06's gap. We have no test on such magnets, and in our tests on four magnetic dioxides of actinides HSE06 missed the measured gap by 0.3 eV on average.", "Coordinates of k are in the reciprocal axes of the conventional cell.", "The remaining notes are on the crystal's structure and ground state.", "A partly filled 5f shell has several states in r²SCAN, and a calculation can end in one that is up to 0.1 eV per atom above the lowest, with another gap and another ranking of the magnetic orders.", "The ground state's moments on neptunium and plutonium are the spins alone, without the orbital moments that spin–orbit coupling brings. The real moments on neptunium and plutonium, and their order, may be quite different, or they may vanish.", "r²SCAN puts the filled 5f levels of neptunium and plutonium too high and the empty ones too low, so the real gap may be much wider than r²SCAN's.", "r²SCAN+rVV10 can choose the wrong magnetic order, or give one to a crystal that really has none."], "caution": "Some of these results are doubtful; see the notes after them.", "structure": {"cell": {"a": 7.442, "b": 12.918, "c": 7.936, "beta": 108.19}, "sites": [["K", "2a", 0, 0, 0], ["K", "4g", 0, 0.3337, 0], ["Np", "4h", 0, 0.167, 0.5], ["Pu", "2d", 0, 0.5, 0.5], ["Se", "4i", 0.239, 0, 0.712], ["Se", "8j", 0.2367, 0.3332, 0.7116]], "relaxed_in": "r²SCAN+rVV10", "starting_structure": "a calculated one from the Alexandria database"}, "values": {"refractive_index_at_long_wavelengths": 2.4, "electronic_permittivity": 5.77, "refractive_index_at_589_nm": 2.51, "refractive_index_at_589_nm_by_polarisation": {"along b": 2.31, "nearly perpendicular to the ab plane": 2.29, "at 4° from a": 2.92}, "birefringence_at_long_wavelengths": 0.421, "birefringence_at_589_nm": 0.63, "abbe_number": null, "onset_of_direct_absorption_at_1_per_μm_eV": 1.77, "onset_above_band_gap_eV": 0.1, "onset_of_direct_absorption_at_10_per_μm_eV": 1.85, "direct_absorption_at_589_nm_per_μm": 11, "efficiency_of_an_ideal_solar_cell_0.5_μm_thick_by_direct_absorption_percent": 25.6}, "ground_state": {"method": "r²SCAN+rVV10", "program": "dft", "energy_above_hull_meV_per_atom": 0, "magnetic_order": "ferromagnetic"}, "notes_on_the_results": {"notes": ["Every transition is moved up by 1.13 eV, which makes the least direct gap 1.77 eV, as in HSE06. The band gap in HSE06 is 1.68 eV, and without phonons nothing is absorbed between the two.", "The transition across r²SCAN+rVV10's least direct gap, at the zone-boundary point k = (0.5, 0.5, 0), is forbidden or nearly so: its Kane energy 2|p|²/m is under 0.01 eV. The first transition at that point whose mean Kane energy is 1 eV or more lies 0.75 eV higher. But absorption is strong just above that gap, so the transition across the least direct gap doesn't describe the edge.", "Some polarisation reaches 1 per μm at 1.77 eV, and at 1.90 eV all of them do, a spread of 0.13 eV. The first polarisation lies along a and the last perpendicular to the ab plane, 90° apart.", "Up to 9 eV, the mean ε₂, smoothed by 0.1 eV, has peaks of 2.8 at 2.0 eV, 5.4 at 5.5 eV and 7.3 at 8.5 eV.", "Light of 589 nm lies above the direct gap, so the index there is the real part of a complex one, which we haven't tested and which can change fast with the wavelength. The mean index doesn't rise from 656 nm to 486, where it is 2.87 and 2.43, so it has no Abbe number.", "Sunlight (AM1.5G) offers 23.2 mA/cm² above the band gap of 1.68 eV, of which a film 500 nm thick on a mirror, with no reflection at its front, absorbs 20.2 by direct transitions. With only the radiative loss of a perfect absorber with that gap, a film's efficiency would be 25.6%. That is as uncertain as the absorption near the edge.", "The shift exceeds the gap that it corrects, so the strength of the absorption near the edge is uncertain. Where that absorption is strong, the index is uncertain too, even at long wavelengths. In a magnet one shift for all transitions is crude, and those within an ion's own shell, which colour many such crystals, are missing. With Np and Pu, spin–orbit coupling could lower the edge by anything from almost nothing to about 1.2 eV, and no value from this spectrum is corrected for that. If p, d or f levels of Np and Pu form a band edge, spin–orbit coupling mixes them, which can brighten a weak or forbidden transition, though not one that parity forbids, and can shrink the spread between polarisations. r²SCAN+rVV10 misplaces the f levels of Np and Pu, so the transitions from or to them are unreliable."]}, "run_times": {"this_property": ["HSE06 single point with band energies, 2 runs (12 atoms, 3×3×3 k-mesh, bands at 6 k-points, spin-polarised): 23 to 27 min each on 16 vCPUs.", "PBEsol+U single point, 2 runs (12 atoms, 8 k-points, spin-polarised): 44 s to 3.6 min each on 4 vCPUs (Intel Xeon).", "PBEsol+U search for the lowest filling of the orbitals (12 atoms, 8 k-points, spin-polarised, light settings): 11 min on 4 vCPUs (Intel Xeon).", "r²SCAN+rVV10 single point with independent-particle optics, with its SCF unconverged, 2 runs (12 atoms, 288 k-points, spin-polarised): 9.3 min (100 empty bands) and 11 min (1 k-point for the optics, 56 empty bands) on 16 vCPUs (Intel Xeon).", "r²SCAN+rVV10 single point with independent-particle optics, 2 runs (12 atoms, 288 k-points, spin-polarised): 7.1 min (1 k-point for the optics, 56 empty bands) and 35 min (100 empty bands, k·p interpolation between the k-points) on 32 vCPUs (Intel Xeon).", "Together these used 42 vCPU-hours."]}}